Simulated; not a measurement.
{"formula": "MgZn3Te4", "space_group": "I-42m", "property": "relaxed structure and formation energy", "method": {"name": "r²SCAN+rVV10", "program": "dft", "known_error": "On compounds with a large volume per atom in our tests, it missed measured formation enthalpies by 0.06 eV per atom and volumes by 1.7% on average. Its competing phases and elements may have used any of our builds. Put on one zero, their energies agreed within 0.13 meV per atom in nine of ten, but about one magnetic run in fifty ended in another state."}, "notes": ["A learned potential took the relaxation's first steps, and DFT finished it. No distortion of lower symmetry was looked for, except any that an order of spins or orbitals brings, so the crystal may be unstable against one.", "The values with spin–orbit coupling rest on a further run, with no atom moved. All the others leave it out.", "The hull is built from a list of measured and predicted phases of these elements, in the same method. Most of those were relaxed by a learned potential and then loosely by DFT, which in a few left the potential's cell as it was.", "A label such as Zn1 counts that element's sites, in the structure's order.", "The formation energy is relative to hcp Mg, hcp Zn and trigonal Te.", "Our list of phases has no other structure of this formula, so none was compared.", "The gap in r²SCAN+rVV10 is typically 20 to 30% too narrow, by our tests.", "With spin–orbit coupling a gap in r²SCAN+rVV10 is usually too narrow, so it needn't be nearer the real one than the gap without."], "structure": {"cell": {"a": 6.179, "c": 12.318}, "sites": [["Mg", "2a", 0, 0, 0], ["Zn", "2b", 0, 0, 0.5], ["Zn", "4d", 0, 0.5, 0.25], ["Te", "8i", 0.2409, 0.2409, 0.3713]], "relaxed_in": "r²SCAN+rVV10", "before_relaxation": {"source": "a calculated one from the Alexandria database", "space_group": "I-42m", "cell": {"a": 6.265, "c": 12.523}, "sites": [["Mg", "2a", 0, 0, 0], ["Zn", "2b", 0, 0, 0.5], ["Zn", "4d", 0, 0.5, 0.25], ["Te", "8i", 0.2414, 0.2414, 0.3716]]}}, "values": {"formation_energy_eV_per_atom": -0.644, "energy_above_hull_meV_per_atom": 14, "cohesive_energy_eV_per_atom": 2.75, "band_gap_eV": 2.01, "gap_is_direct": true, "least_direct_gap_eV": 2.01, "density_g_per_cm3": 5.16, "volume_Å3_per_atom": 29.4, "magnetic_order": "none", "formation_energy_with_spin_orbit_eV_per_atom": -0.635, "band_gap_with_spin_orbit_eV": 1.74, "least_direct_gap_with_spin_orbit_eV": 1.74, "dimensions_of_bonding": 3, "is_polar": false, "nearest_neighbours_Å": {"Zn–Te": 2.64, "Mg–Te": 2.76}, "neighbours": {"Mg": "4 Te at 2.76 Å [MgTe₄ tetrahedron]", "Zn1": "4 Te at 2.64 Å [ZnTe₄ tetrahedron]", "Zn2": "4 Te at 2.65 Å [ZnTe₄ tetrahedron]", "Te": "3 Zn (1 at 2.64 and 2 at 2.65 Å) and 1 Mg at 2.76 Å"}, "lowest_mixture_of_other_formulas": [{"formula": "ZnTe", "space_group": "F-43m", "share_of_atoms": 0.75, "formation_energy_eV_per_atom": -0.534, "structure_is_from": "the Materials Project"}, {"formula": "MgTe", "space_group": "P6_3mc", "share_of_atoms": 0.25, "formation_energy_eV_per_atom": -1.029, "structure_is_from": "the Materials Project"}], "energy_above_that_mixture_meV_per_atom": 14}, "measured": ["Measured on MgZn3Te4 (alloy, F-43m): band gap 2.4 eV (UV-vis-NIR transmittance)."], "notes_on_the_results": {"notes": ["Through its 4 Te, Mg shares corners with 12 Zn. Through its 4 Te, each Zn shares corners with 4 Mg and 8 Zn (Zn–Te–Zn 111°).", "The relaxed crystal is itself among the listed phases, one from Alexandria.", "No moments survive from a start with parallel spins.", "The band gap is direct, at Γ."]}, "run_times": {"relaxation_and_ground_state": ["The learned potential PET-MAD, first guess at the structure, which DFT may not use (8 atoms): 6 s on 4 vCPUs (AMD EPYC).", "r²SCAN+rVV10 single point, 3 runs (8 atoms): from 12 s (200 k-points) to 14 s (36 k-points, spin-polarised) on 4 vCPUs (Intel Xeon), summing to 39 s.", "r²SCAN+rVV10 relaxation (8 atoms, 36 k-points, 5 steps): 17 s on 4 vCPUs (Intel Xeon 6975P-C).", "r²SCAN+rVV10 single point with band energies, 2 runs (8 atoms, 36 k-points): 13 s (bands at 49 k-points) and 13 s (bands at 13 k-points) on 4 vCPUs.", "r²SCAN+rVV10+SOC single point with band energies, 2 runs (8 atoms, 32 k-points): 15 s (with a search for the band edges over many further k-points) and 22 s (bands at 9 k-points) on 4 vCPUs.", "Together these used 8.3 vCPU-minutes."]}}